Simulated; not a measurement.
{"material": "amorphous Zr₄₂Hf₂₅Ti₂₅Ta₈ oxide", "nominal_atomic_percent": {"Hf": 8.22, "O": 67.11, "Ta": 2.63, "Ti": 8.22, "Zr": 13.82}, "how_its_cells_were_made": "The learned potential PET-MAD-S 1.6 cooled 6 melts of about 99 atoms (starting temperature 3700 to 4400 K) at 82 to 290 K/ps, with its pressure corrected to DFT's, to 45% of their starting temperature, and then to 300 K in a few ps. VASP, in r²SCAN+rVV10 without spin, then relaxed each glass's atoms and volume at 0 K. Springs kept the hot anions from pairing. So fast a quench leaves more disorder than a real glass has, and the composition may really crystallise or unmix.", "cell": "Number 5 of 6. One cell's values scatter about the glass's.", "atoms_in_the_cell": {"Hf": 8, "O": 65, "Ta": 2, "Ti": 8, "Zr": 14}, "structure": {"method": "A learned potential's quench, last relaxed in r²SCAN+rVV10 by our DFT code.", "cubic_cell_side_angstrom": 10.623, "positions_angstrom": {"Hf": [[4.05, 4.56, 0.74], [3.94, 6.08, 3.74], [7.52, 1.89, 8.08], [7.29, 6.94, 6.25], [6.3, 9.34, 3.34], [8.74, 3.83, 2.47], [9.61, 3.8, 6.6], [9.83, 10.49, 2.73]], "O": [[8.28, 0.81, 9.79], [5.81, 5.71, 0.26], [3.6, 3.89, 9.52], [8.84, 5.72, 6.83], [0.07, 3.24, 0.45], [9.66, 8.9, 9.74], [2.22, 2.8, 7.71], [7.89, 2.6, 6.21], [6.57, 10.4, 5.09], [0.93, 7.4, 6.94], [2.54, 2.33, 4.0], [8.62, 3.53, 8.46], [3.69, 6.44, 1.62], [1.13, 7.18, 9.47], [3.01, 1.05, 9.49], [8.87, 1.52, 1.71], [7.59, 7.79, 4.49], [5.97, 8.43, 6.85], [0.37, 1.72, 9.16], [5.24, 2.89, 1.08], [2.78, 2.97, 1.45], [1.34, 10.27, 3.59], [8.87, 5.8, 2.27], [4.96, 2.24, 4.81], [0.04, 3.46, 2.98], [8.62, 8.1, 7.49], [3.72, 6.76, 7.88], [1.87, 5.21, 3.13], [3.28, 5.17, 5.52], [4.42, 4.38, 2.92], [5.8, 1.02, 7.42], [10.49, 1.79, 6.58], [0.56, 10.04, 6.56], [5.62, 6.02, 5.4], [4.34, 9.85, 4.18], [1.89, 5.02, 0.34], [6.19, 0.83, 2.67], [9.06, 1.03, 4.27], [0.27, 4.75, 8.21], [6.77, 8.59, 9.55], [7.1, 3.16, 3.22], [6.24, 2.99, 9.19], [2.55, 8.97, 1.11], [5.55, 0.67, 10.21], [2.85, 8.92, 6.35], [0.23, 0.16, 0.85], [3.54, 0.51, 1.84], [5.52, 7.33, 3.04], [9.21, 4.4, 4.65], [4.32, 7.94, 10.17], [8.42, 0.09, 7.3], [0.02, 6.8, 4.44], [1.77, 9.57, 9.05], [4.66, 3.63, 7.03], [7.86, 3.59, 0.59], [8.15, 9.37, 2.46], [8.77, 6.14, 9.76], [10.49, 8.45, 1.97], [3.31, 1.0, 6.67], [5.24, 9.2, 1.5], [2.63, 7.86, 3.81], [9.89, 9.31, 4.55], [4.31, 9.46, 8.34], [0.93, 4.09, 5.74], [6.21, 6.06, 8.01]], "Ta": [[2.92, 9.65, 2.89], [8.22, 9.43, 8.79]], "Ti": [[2.33, 8.08, 7.95], [5.17, 7.31, 1.16], [1.38, 3.98, 1.79], [9.97, 1.54, 0.08], [0.38, 4.91, 4.28], [9.68, 0.31, 5.89], [4.62, 5.42, 6.82], [5.28, 7.82, 8.57]], "Zr": [[6.9, 1.77, 4.62], [4.79, 10.15, 6.31], [6.79, 1.72, 0.86], [1.42, 3.68, 9.41], [4.24, 2.21, 2.86], [10.06, 6.64, 8.35], [4.39, 2.19, 8.59], [4.01, 10.08, 10.46], [7.36, 4.81, 9.67], [1.57, 0.74, 7.83], [9.15, 7.5, 3.21], [1.09, 8.47, 5.17], [0.8, 8.67, 0.17], [2.99, 3.03, 5.74]]}}, "density": {"method": "The volume that VASP's r²SCAN+rVV10 gave after the learned potential's quench.", "known_error": "It was 4% from the measured density (root mean square) in 45 oxide glasses and dense films.", "g_per_cm3": 6.22}, "thermal_conductivity": {"method": "Calculated by the harmonic theory of Allen and Feldman, in r²SCAN+rVV10 without spin, by our plane-wave PAW DFT code. That relaxed the cell's atoms again at its volume, to 0.003 eV/Å, and found its force constants by perturbation theory, at 500 eV and Γ. They were interpolated to 4×4×4 wavevectors, with the long-ranged forces of the Born charges. A mode's diffusivity sums its couplings to the others by the heat flux, and we gave that sum's delta function a Gaussian's standard deviation of 1.2 meV, which is four spacings of the lower half of the modes. The modes have Bose–Einstein statistics, and the structure is frozen at every temperature. Anharmonicity, the long free paths of sound waves, any electrons' heat and a film's interfaces are left out.", "known_error": "It usually reads low, and it failed its check on films. For about 55 bulk oxide glasses at room temperature, it gave a median 0.8 of the measured value, and 0.65 to 1.1 for eight in ten. About a quarter of those were measured as diffusivities, which we multiplied by our own heat capacities. For 19 oxide and nitride films the median was 0.8 too, but that range was 0.5 to 1.6, and it predicted the changes between one laboratory's films no better than assuming none. In–Zn and In–Ga–Zn oxides read 0.45 to 0.75, and no oxide of Hf or Zr could be checked. Other temperatures are nearly unchecked, and the cold values can be much lower still, as Si₃N₄'s was at 100 K.", "at_300_k_w_per_m_k": 0.876, "along_x_y_and_z_at_300_k_w_per_m_k": [0.869, 0.839, 0.919], "by_temperature_w_per_m_k": {"100 K": 0.404, "150 K": 0.58, "200 K": 0.711, "250 K": 0.807, "300 K": 0.876, "400 K": 0.963, "500 K": 1.01, "600 K": 1.04}}, "dielectric_response": {"method": "Perturbation theory in r²SCAN+rVV10 by our DFT code, on a shifted 2×2×2 mesh, with the ions' part from the harmonic modes at Γ. One soft mode can dominate that part in a cell.", "known_error": "These weren't themselves checked against measurements. In 356 oxide cells both constants were a median 2% above those of a method in VASP, whose static constant erred by about 25% against measured oxides. That one was 1.6 to 1.8 times too high for five of nine films with much La or Zr, and only 0.4 to 0.6 of the four highest measured constants, those of Nb₂O₅, SrTa₂O₆, LaLuO₃ and a bismuth borate.", "electronic_dielectric_constant": 4.66, "static_dielectric_constant": 20.9, "mean_born_charges_e": {"Hf": 5.14, "O": -2.51, "Ta": 5.63, "Ti": 4.61, "Zr": 5.3}}, "notes_on_the_results": {"remarks": ["1 of the 6 melts showed Bragg peaks at first, and ended amorphous only when cooled again, faster."]}, "run_times": ["r²SCAN+rVV10 relaxation, perturbation theory with a field and Allen–Feldman sums in our DFT code (97 atoms): 626 s on 16 vCPUs (AMD EPYC)."]}